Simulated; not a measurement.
{"material": "amorphous SiO₂/largely crystalline HfO₂ with an oxide layer of 50% Ba and 50% Nb", "family": "dipole layers between amorphous silica and largely crystalline hafnia", "design": {"dopant": "Ba", "codopant": "Nb", "share": 50}, "added_cations_1e14_per_cm2": {"Ba": 3.63, "Nb": 3.63}, "method": "Learned potentials made this structure. NEP89 quenched the two films, and PET-MAD relaxed them, and then, with every mass set to 25 u, melted the middle of the stack at 5000 K, held it at 3200 K for 4.5 ps, cooled it to 1400 K in 9 ps and then to 100 K, and relaxed it. r²SCAN at 500 eV (PAW, Γ point, dipole correction) then relaxed it for up to 12 steps, towards 0.12 eV/Å. Atoms tagged 0 stayed where the potentials put them, and those tagged 2 moved as one body. The undoped stacks' and crystalline oxides' values were calculated beforehand in the DFT code, with the same PAW files. A threshold shift is the vacuum step of a blank, which is the same stack with a layer of HfO₂, less this stack's.", "check_against_measurements": "This method missed its check: for six elements, differences between mean shifts were 0.32 V off, where 0.25 was allowed and predicting no change gives 0.44. That supports a large change's direction, and not its size. The other quantities are unchecked. No measured shift was compared for Ba. No measured shift was compared for Nb.", "limits": "There is no silicon channel, gate metal or fixed charge, and the layer was put at the interface by hand. The potentials have no explicit long-range electrostatics. PET-MAD's energies favour large dipoles more than r²SCAN's do, so it probably exaggerates differences between layers. The slab's free faces can set its gap. The melt's height is fixed by an assumed volume for each oxide, which the added thickness mostly repeats.", "note": "This is one small glass. Its step scatters from glass to glass by 0.6 to 1.2 V, depending on the layer, so only the mean of many is a prediction. A state's shares are as the DFT code divides it among the atoms, and another division would give other shares.", "zero_of_the_shifts": "The blank only adds HfO₂ to HfO₂, which should shift nothing, yet its vacuum step lies 0.26 ± 0.05 V from that of the stack with no layer, for an unknown cause. So the zero of these shifts is unsure by about that much, and those from the blank were mostly more negative than the measured ones.", "threshold_shift_of_all_cells_V": {"mean": -0.804, "standard_error": 0.074, "cells": 128, "mean_from_the_stack_with_no_layer": -0.539}, "r2SCAN": {"vacuum_step_hafnia_less_silica_eV": -0.871, "slab_gap_eV": 3.507, "highest_filled_state_shares": {"O": 0.95, "Si": 0.0, "Hf": 0.05, "Ba": 0.0, "Nb": 0.0}, "lowest_empty_state_shares": {"O": 0.33, "Si": 0.0, "Hf": 0.06, "Ba": 0.0, "Nb": 0.6}, "threshold_shift_V": -0.819, "largest_force_left_eV_per_angstrom": 0.11, "dopants": {"Ba": {"effective_coordination_number": 6.33, "oxygen_bond_angstrom": 2.769, "share_of_its_oxygens_on_Si": 0.59, "share_of_its_oxygens_on_Hf": 0.36}, "Nb": {"effective_coordination_number": 4.67, "oxygen_bond_angstrom": 1.932, "share_of_its_oxygens_on_Si": 0.11, "share_of_its_oxygens_on_Hf": 0.68}}, "Si_O_Si_bridges": 42, "oxygens_on_one_Si": 11, "O_O_bonds": 0}, "structure_from_the_learned_potentials": {"cell_angstrom": [10.5, 10.5, 30.0], "elements": "O O O O O O O O O Si O O Si Si O Si Si Si O O O O O O O Si O O O O O Si O O O O O O O O O O Si Si Si O Si O O O Si O O O Si Si O O Si Si Si O Si O Si Si O O Si O Si Si O Hf O O O O O O O Hf Hf O O O Hf Hf O Hf O O O Hf Hf O Hf O O O Hf O O O O O O Hf O O O O Hf O O Hf O Hf Hf O O O O Hf O Hf O O O O O Hf O Hf Hf O Hf Hf O Hf O Hf O O O Ba O O O O O Nb O Ba O Ba O Nb O O O Nb O Nb O Ba", "tags": "1001000100101011101011011101100011011110001100100000001011101111101100002221211212211121211222111111121212112122211111221221121112222212212221221111111111111111111111", "positions_angstrom": [[4.472, 1.319, 9.657], [7.977, 2.748, 7.057], [0.426, 9.484, 7.639], [10.365, 9.243, 12.715], [2.584, 2.646, 5.929], [4.185, 0.449, 6.39], [9.515, 9.741, 5.452], [1.649, 5.77, 10.108], [2.039, 4.202, 7.955], [7.746, 1.691, 8.252], [8.548, 1.985, 16.054], [6.371, 1.012, 7.795], [2.844, 1.165, 9.609], [0.568, 9.525, 6.012], [8.794, 6.23, 16.922], [5.486, 5.635, 9.701], [1.394, 6.437, 11.585], [9.56, 9.828, 8.427], [6.244, 9.946, 10.463], [1.297, 8.131, 5.515], [8.58, 6.104, 10.279], [2.358, 10.349, 10.423], [8.597, 4.931, 5.815], [8.246, 8.116, 11.857], [7.217, 1.923, 9.818], [1.083, 2.668, 11.522], [0.085, 3.268, 6.427], [5.246, 5.792, 13.749], [6.033, 7.195, 9.67], [8.351, 9.051, 7.671], [9.152, 0.88, 8.256], [5.559, 10.349, 7.048], [1.278, 2.052, 12.949], [10.337, 6.399, 12.099], [2.138, 6.81, 7.691], [2.191, 2.449, 10.386], [9.622, 9.513, 10.047], [5.653, 1.488, 11.95], [4.001, 3.215, 13.315], [9.245, 4.48, 8.399], [2.243, 1.184, 8.081], [7.773, 6.522, 7.766], [8.774, 6.584, 11.777], [2.921, 9.196, 11.468], [9.147, 3.828, 6.891], [1.614, 5.299, 5.632], [5.382, 2.39, 13.29], [8.038, 7.598, 5.429], [1.598, 0.23, 5.679], [6.657, 4.666, 9.026], [1.607, 3.85, 6.437], [4.051, 5.562, 8.949], [10.165, 6.702, 6.795], [6.602, 9.758, 5.908], [5.922, 1.084, 10.403], [1.216, 6.734, 6.356], [10.211, 3.315, 11.237], [3.468, 9.781, 12.847], [5.43, 8.705, 9.731], [2.69, 1.112, 6.512], [6.259, 5.108, 12.701], [1.857, 7.973, 11.547], [9.141, 9.497, 11.637], [4.141, 8.469, 10.647], [10.344, 9.027, 14.336], [8.066, 5.465, 8.947], [5.491, 5.173, 11.262], [8.267, 0.191, 12.206], [8.619, 6.443, 6.393], [5.19, 9.317, 8.28], [2.451, 5.576, 8.703], [8.099, 9.102, 6.059], [5.55, 3.993, 22.753], [4.08, 7.494, 24.141], [2.784, 2.247, 24.516], [5.702, 10.405, 18.04], [5.226, 9.243, 24.566], [6.856, 5.817, 20.931], [9.836, 4.037, 18.821], [8.079, 3.995, 22.563], [6.313, 8.05, 16.416], [6.666, 5.743, 23.044], [1.415, 2.247, 23.041], [1.169, 8.264, 14.871], [9.483, 2.292, 20.631], [3.559, 9.044, 16.775], [1.417, 9.245, 23.038], [10.084, 6.034, 18.44], [10.478, 2.243, 24.567], [3.129, 0.396, 20.458], [9.417, 9.326, 20.727], [2.785, 9.248, 24.513], [2.783, 5.75, 24.514], [4.08, 0.494, 24.143], [8.332, 4.044, 20.406], [6.994, 2.188, 20.891], [3.07, 3.806, 20.51], [4.658, 4.474, 17.778], [7.027, 4.202, 18.912], [4.096, 2.109, 20.149], [1.911, 7.862, 16.712], [2.83, 7.495, 22.556], [1.617, 2.365, 20.927], [5.224, 5.743, 24.566], [0.572, 9.336, 17.21], [8.034, 5.746, 24.52], [2.896, 3.707, 15.711], [3.429, 5.02, 14.098], [0.3, 3.996, 22.754], [1.724, 9.126, 20.913], [0.301, 7.496, 22.753], [10.478, 9.245, 24.566], [9.33, 7.495, 24.146], [6.907, 9.422, 20.912], [9.514, 0.659, 18.767], [5.653, 5.658, 19.205], [9.241, 5.997, 20.298], [0.32, 9.384, 19.288], [4.078, 3.993, 24.144], [8.08, 0.495, 22.561], [4.028, 9.166, 19.743], [8.036, 2.247, 24.521], [8.081, 7.494, 22.562], [0.45, 2.333, 19.157], [1.695, 5.654, 20.903], [6.667, 2.246, 23.046], [2.126, 3.8, 18.676], [4.205, 5.516, 20.545], [6.401, 7.526, 18.951], [2.829, 0.496, 22.557], [5.552, 0.496, 22.754], [9.332, 0.494, 24.145], [0.301, 0.495, 22.75], [1.415, 5.747, 23.04], [2.749, 7.244, 20.313], [5.226, 2.244, 24.571], [6.668, 9.245, 23.043], [8.207, 0.605, 20.552], [5.554, 7.494, 22.753], [9.33, 3.994, 24.147], [8.035, 9.248, 24.519], [7.996, 7.72, 20.419], [2.827, 3.996, 22.559], [10.477, 5.746, 24.568], [3.704, 6.858, 18.422], [6.094, 9.473, 13.436], [7.757, 5.744, 12.726], [8.255, 9.901, 16.897], [10.32, 0.091, 14.895], [1.191, 5.886, 17.14], [1.191, 7.539, 18.95], [8.144, 8.032, 16.662], [5.546, 1.42, 14.553], [6.225, 2.314, 17.222], [3.204, 6.25, 15.729], [2.566, 0.907, 14.795], [8.968, 8.279, 14.886], [4.988, 8.79, 18.023], [0.623, 1.869, 17.115], [1.647, 0.507, 19.171], [2.212, 5.567, 12.684], [9.704, 0.725, 16.658], [9.072, 8.012, 18.593], [2.912, 4.849, 17.159], [6.561, 3.563, 13.178], [9.008, 2.31, 13.338]]}, "structure_after_r2SCAN": {"cell_angstrom": [10.5, 10.5, 30.0], "elements": "O O O O O O O O O Si O O Si Si O Si Si Si O O O O O O O Si O O O O O Si O O O O O O O O O O Si Si Si O Si O O O Si O O O Si Si O O Si Si Si O Si O Si Si O O Si O Si Si O Hf O O O O O O O Hf Hf O O O Hf Hf O Hf O O O Hf Hf O Hf O O O Hf O O O O O O Hf O O O O Hf O O Hf O Hf Hf O O O O Hf O Hf O O O O O Hf O Hf Hf O Hf Hf O Hf O Hf O O O Ba O O O O O Nb O Ba O Ba O Nb O O O Nb O Nb O Ba", "tags": "1001000100101011101011011101100011011110001100100000001011101111101100002221211212211121211222111111121212112122211111221221121112222212212221221111111111111111111111", "positions_angstrom": [[4.504, 1.311, 9.615], [7.977, 2.748, 7.057], [0.426, 9.484, 7.639], [10.364, 9.348, 12.589], [2.584, 2.646, 5.929], [4.185, 0.449, 6.39], [9.515, 9.741, 5.452], [1.626, 5.811, 10.072], [2.039, 4.202, 7.955], [7.746, 1.691, 8.252], [8.544, 2.235, 15.805], [6.371, 1.012, 7.795], [2.879, 1.204, 9.594], [0.568, 9.525, 6.012], [8.766, 6.524, 16.78], [5.49, 5.654, 9.688], [1.38, 6.523, 11.522], [9.56, 9.828, 8.427], [6.291, 9.967, 10.424], [1.297, 8.131, 5.515], [8.577, 6.157, 10.25], [2.362, 10.412, 10.412], [8.597, 4.931, 5.815], [8.211, 8.17, 11.842], [7.226, 1.956, 9.805], [1.182, 2.83, 11.445], [0.085, 3.268, 6.427], [5.35, 5.875, 13.72], [6.021, 7.212, 9.658], [8.351, 9.051, 7.671], [9.152, 0.88, 8.256], [5.559, 10.349, 7.048], [1.314, 2.231, 12.881], [10.341, 6.5, 12.054], [2.138, 6.81, 7.691], [2.308, 2.535, 10.348], [9.604, 9.504, 10.02], [5.645, 1.515, 11.909], [4.033, 3.362, 13.144], [9.245, 4.48, 8.399], [2.243, 1.184, 8.081], [7.773, 6.522, 7.766], [8.781, 6.656, 11.741], [2.922, 9.269, 11.459], [9.147, 3.828, 6.891], [1.614, 5.299, 5.632], [5.368, 2.47, 13.202], [8.038, 7.598, 5.429], [1.598, 0.23, 5.679], [6.657, 4.666, 9.026], [1.607, 3.85, 6.437], [4.051, 5.562, 8.949], [10.165, 6.702, 6.795], [6.602, 9.758, 5.908], [5.944, 1.09, 10.378], [1.216, 6.734, 6.356], [10.328, 3.48, 11.082], [3.442, 9.859, 12.839], [5.444, 8.729, 9.738], [2.69, 1.112, 6.512], [6.32, 5.149, 12.668], [1.861, 8.046, 11.48], [9.09, 9.558, 11.588], [4.172, 8.54, 10.68], [10.36, 9.225, 14.207], [8.066, 5.465, 8.947], [5.516, 5.211, 11.251], [8.232, 0.27, 12.131], [8.619, 6.443, 6.393], [5.19, 9.317, 8.28], [2.451, 5.576, 8.703], [8.099, 9.102, 6.059], [5.668, 4.413, 22.439], [4.198, 7.913, 23.826], [2.902, 2.666, 24.202], [5.753, 10.827, 17.725], [5.344, 9.663, 24.252], [6.937, 6.283, 20.611], [9.902, 4.395, 18.538], [8.197, 4.414, 22.249], [6.284, 8.455, 16.069], [6.784, 6.163, 22.73], [1.534, 2.666, 22.727], [1.206, 8.491, 14.71], [9.61, 2.666, 20.353], [3.652, 9.453, 16.425], [1.535, 9.665, 22.724], [10.186, 6.383, 18.193], [10.596, 2.663, 24.253], [3.253, 0.824, 20.154], [9.538, 9.722, 20.458], [2.903, 9.668, 24.199], [2.901, 6.169, 24.2], [4.198, 0.913, 23.829], [8.439, 4.399, 20.103], [7.116, 2.598, 20.564], [3.197, 4.228, 20.198], [4.694, 4.832, 17.646], [7.118, 4.618, 18.624], [4.219, 2.529, 19.824], [2.026, 8.216, 16.517], [2.948, 7.915, 22.242], [1.759, 2.766, 20.626], [5.343, 6.162, 24.252], [0.758, 9.759, 16.964], [8.152, 6.166, 24.206], [2.999, 3.955, 15.565], [3.495, 5.16, 13.938], [0.418, 4.416, 22.44], [1.852, 9.554, 20.611], [0.419, 7.915, 22.439], [10.596, 9.665, 24.252], [9.449, 7.914, 23.832], [7.019, 9.81, 20.583], [9.63, 1.02, 18.512], [5.798, 6.094, 18.904], [9.35, 6.358, 20.047], [0.456, 9.783, 19.019], [4.197, 4.412, 23.83], [8.198, 0.915, 22.247], [4.143, 9.562, 19.44], [8.154, 2.667, 24.207], [8.199, 7.914, 22.248], [0.559, 2.718, 18.868], [1.809, 6.074, 20.585], [6.785, 2.665, 22.732], [2.153, 4.183, 18.424], [4.316, 5.964, 20.23], [6.629, 7.942, 18.503], [2.948, 0.915, 22.243], [5.67, 0.915, 22.44], [9.45, 0.913, 23.83], [0.419, 0.915, 22.436], [1.533, 6.166, 22.726], [2.881, 7.66, 20.027], [5.344, 2.664, 24.256], [6.786, 9.664, 22.729], [8.311, 0.992, 20.244], [5.672, 7.914, 22.439], [9.448, 4.414, 23.833], [8.153, 9.667, 24.205], [8.147, 8.121, 20.128], [2.945, 4.415, 22.245], [10.595, 6.165, 24.254], [3.809, 7.305, 18.09], [6.023, 9.545, 13.47], [7.826, 5.75, 12.688], [8.348, 10.159, 16.749], [10.316, 0.314, 14.684], [1.27, 6.239, 16.894], [1.333, 7.943, 18.667], [8.107, 8.313, 16.537], [5.442, 1.544, 14.499], [6.233, 2.733, 16.95], [3.29, 6.517, 15.48], [2.603, 1.104, 14.763], [9.006, 8.492, 14.8], [5.064, 9.203, 17.682], [0.644, 2.233, 16.815], [1.783, 0.925, 18.866], [2.2, 5.639, 12.592], [9.748, 1.032, 16.423], [9.262, 8.356, 18.346], [2.992, 5.215, 16.927], [6.591, 3.596, 13.125], [9.054, 2.443, 13.119]]}, "run_times": ["melt and quench of 2 cells with the learned potential PET-MAD, 64 runs (166 atoms): 2,887 to 5,037 s each on 4 vCPUs (AMD EPYC, Intel Xeon).", "r²SCAN relaxation, 128 runs (166 atoms): 111 to 1,310 s each on 16 vCPUs (AMD EPYC, Intel Xeon).", "HSE06 single point, 4 runs (166 atoms): 377 to 458 s each on 16 vCPUs (AMD EPYC)."]}